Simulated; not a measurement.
{"formula": "CaIn2SnTe4", "space_group": "P2/m", "property": "plasma frequency and Fermi velocity", "method": {"name": "r²SCAN+rVV10", "program": "The DFT code and BoltzTraP2 26.3.1", "known_error": "In our tests on 28 metals, its plasma frequencies missed the measured ones by 13% in the median and were mostly too high, most of all in the magnets Fe and FeSn, at 1.7 and 2.6 times the measured."}, "notes": ["BoltzTraP2 interpolated the bands from 1743 irreducible k-points. The sums over the Fermi surface are at 300 K, without spin–orbit coupling. The plasma frequency is Drude's, unscreened. All electrons are taken to have one mean free path λ, which isn't calculated. Correlations that make electrons heavier are left out."], "values": {"plasma_frequency_eV": 2.77, "rms_fermi_velocity_1e5_m_per_s": 4.22, "resistivity_times_mean_free_path_1e-16_ohm_m2": 32.1, "lowest_plasma_frequency_eV": 2.32, "highest_plasma_frequency_eV": 3.09, "resistivity_times_mean_free_path_along_best_axis_1e-16_ohm_m2": 27.2, "resistivity_times_mean_free_path_along_worst_axis_1e-16_ohm_m2": 43.7}, "structure": {"cell": {"a": 7.673, "b": 4.404, "c": 7.761, "beta": 109}, "sites": [["Ca", "1a", 0, 0, 0], ["In", "1f", 0, 0.5, 0.5], ["In", "1g", 0.5, 0, 0.5], ["Sn", "1e", 0.5, 0.5, 0], ["Te", "2m", 0.2475, 0, 0.7469], ["Te", "2n", 0.2491, 0.5, 0.252]], "relaxed_in": "r²SCAN+rVV10", "starting_structure": "a calculated one from the Alexandria database"}, "ground_state": {"method": "r²SCAN+rVV10", "program": "dft", "energy_above_hull_meV_per_atom": 96, "magnetic_order": "none"}, "notes_on_the_results": {"notes": ["The plasma frequency is 3.09 eV at 10° from [101], 2.84 along b and 2.32 at 11° from [10−1], with a root mean square of 2.77. On their own k-mesh, these sums have 0.51 states per eV and atom at the Fermi level.", "The resistivity times λ is 27.2 × 10⁻¹⁶ Ω m² at 16° from the normal to the ab plane, 29.5 along b and 43.7 at 16° from a, with a harmonic mean of 32.1."]}, "run_times": {"this_property": ["r²SCAN+rVV10 single point with band energies, 7 runs (8 atoms, 200 k-points): from 12 s (bands at 91 k-points) to 48 s (bands at 1,743 k-points) on 16 vCPUs (AMD EPYC), summing to 2.4 min.", "BoltzTraP2, band interpolation and Boltzmann transport, 4 runs (8 atoms, 3 bands): from 3 s (91 irreducible k-points) to 12 s (1,743 irreducible k-points) on 4 vCPUs (Intel Xeon), summing to 22 s.", "Together these used 39 vCPU-minutes."]}}